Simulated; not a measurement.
{"formula": "La2FePt3Si4", "space_group": "P-4m2", "property": "electric field gradients and quadrupole couplings", "method": {"name": "r²SCAN", "program": "dft", "known_error": "These runs use the DFT code's usual PAW data, as the ground state did."}, "notes": ["The gradients are for atoms at rest. Vzz is the tensor's principal value of largest size. A coupling is the size of eQVzz/h, for the isotope's tabulated quadrupole moment Q (Stone, IAEA, INDC(NDS)-0833, 2021). A site's number counts its element's sites in the structure's order.", "Spin–orbit coupling is left out, which can move the gradients at and beside Pt. In our tests it moved some heavy elements' by next to nothing, and Bi's in Bi₂Se₃ by over half.", "The gradients are those of the magnetic state, whose order, uneven filling of the orbitals or slight distortion can give a site a gradient or an asymmetry that the structure's symmetry forbids. Where it makes a site's atoms differ, the largest is given. An NQR line leaves out the hyperfine field of that order, which would split it.", "The remaining notes are on the crystal's structure and ground state.", "r²SCAN puts the magnetic metals Cr, Fe and Co too low in energy beside many of their compounds, so one that has been made can seem unstable, most of all where that element is among its competing phases.", "r²SCAN can give a metal moments that are too large, or that the real one lacks, and can choose the wrong order."], "caution": "Some of these results are doubtful; see the notes after them.", "structure": {"cell": {"a": 4.256, "c": 9.971}, "sites": [["La", "2g", 0, 0.5, 0.2523], ["Fe", "1a", 0, 0, 0], ["Pt", "1b", 0.5, 0.5, 0], ["Pt", "2g", 0, 0.5, 0.6208], ["Si", "1c", 0.5, 0.5, 0.5], ["Si", "1d", 0, 0, 0.5], ["Si", "2g", 0, 0.5, 0.8734]], "relaxed_in": "r²SCAN", "starting_structure": "a calculated one from the Alexandria database"}, "values": {"sites": {"La": {"Vzz_1e21_V_per_m2": 3.73, "asymmetry": 0.39, "isotope": "139La", "quadrupole_coupling_size_MHz": 18.6, "highest_NQR_line_MHz": 3.92}, "Fe": {"Vzz_1e21_V_per_m2": -3.45, "asymmetry": 0.0}, "Pt1": {"Vzz_1e21_V_per_m2": 3.22, "asymmetry": 0.0, "Vzz_axis": "along c"}, "Pt2": {"Vzz_1e21_V_per_m2": -1.66, "asymmetry": 0.18, "Vzz_axis": "at right angles to c"}, "Si1": {"Vzz_1e21_V_per_m2": -3.08, "asymmetry": 0.0}, "Si2": {"Vzz_1e21_V_per_m2": -3.13, "asymmetry": 0.0}, "Si3": {"Vzz_1e21_V_per_m2": -1.2, "asymmetry": 0.19}}}, "ground_state": {"method": "r²SCAN", "program": "dft", "energy_above_hull_meV_per_atom": 7, "magnetic_order": "antiferromagnetic"}, "notes_on_the_results": {"notes": ["By Löwdin's projections in the DFT code, Pt1's d orbitals hold 8.96 electrons, and dxy + dx²−y² − (dxz + dyz)/2 − dz² is −0.06, with z along the axis of Vzz; Pt2's d orbitals hold 8.91 electrons, and dxy + dx²−y² − (dxz + dyz)/2 − dz² is +0.04, with z along the axis of Vzz. These counts move charge from anions to cations, so they compare only between sites with like neighbours, and to about 0.03 electron. A positive imbalance makes Vzz more positive, but uneven p orbitals, which aren't counted, often outweigh it.", "The gradient at Pt1 and Pt2 is what is left of large parts that cancel.", "At La, Fe, Si1, Si2 and Si3, a coarser mesh of k-points may change the gradient by up to a quarter, or by 0.04 × 10²¹ V/m² where it is small.", "We haven't compared a gradient at Pt1 and Pt2 with measurement, so the known error doesn't cover it."]}, "run_times": {"this_property": ["r²SCAN single point with electric field gradients (20 atoms, 512 k-points, spin-polarised): 2.2 min on 16 vCPUs (Intel Xeon).", "r²SCAN single point with electric field gradients on a coarser k-mesh as a check (20 atoms, 256 k-points, spin-polarised): 8.3 min on 4 vCPUs (Intel Xeon).", "r²SCAN single point (20 atoms, 256 k-points, spin-polarised): 1.9 min on 16 vCPUs (AMD EPYC).", "Together these used 99 vCPU-minutes."]}}